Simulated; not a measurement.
{"formula": "Zr8Zn", "space_group": "I4/mmm", "property": "Bader charges", "method": {"name": "r²SCAN, with Bader's analysis of the density", "program": "our DFT code", "known_error": "In our tests on over 100 crystals, our DFT code's and VASP's mean charges of an element differed by 0.01 e in the median, and by about 0.3 e at most, in perchlorates, where our DFT code's match a calculation with all the electrons."}, "notes": ["Sites are numbered by element in the order of the structure's list, and are given only where an element's atoms differ by 0.05 e or more.", "A Bader charge is not an oxidation state: in a salt it's usually smaller, and in an alloy it also counts how the atoms share the space.", "Our own script averages the atoms' charges, and gives any maximum of the density on a bond between two like atoms of a non-metal or metalloid to those atoms.", "Electrons between the atoms, as in an electride, count as an atom's unless the density has a maximum there."], "structure": {"cell": {"a": 9.632, "c": 4.306}, "sites": [["Zr", "8h", 0.3366, 0.3366, 0], ["Zr", "8i", 0.3318, 0, 0], ["Zn", "2a", 0, 0, 0]], "relaxed_in": "r²SCAN", "starting_structure": "a calculated one from the Alexandria database"}, "values": {"mean_charges_e": {"Zr": 0.17, "Zn": -1.28}, "charges_of_unlike_sites_e": {"Zr1": 0.11, "Zr2": 0.22}, "mean_basin_volumes_Å3": {"Zr": 22.0, "Zn": 23.5}, "electrons_outside_the_atoms_per_formula_unit": 0.06}, "ground_state": {"method": "r²SCAN", "program": "our DFT code", "energy_above_hull_meV_per_atom": 72, "magnetic_order": "none"}, "notes_on_the_results": {"notes": ["The density has maxima away from the nuclei, whose 0.06 electrons per formula unit belong to no atom."]}, "run_times": {"this_property": ["Our DFT code, r²SCAN single point with Bader charges (9 atoms, 648 k-points): 39 s on 4 vCPUs (AMD EPYC)."]}}